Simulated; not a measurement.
{"formula": "La2Pt4ZnGe3", "space_group": "P-4m2", "property": "electric field gradients and quadrupole couplings", "method": {"name": "r²SCAN", "program": "our DFT code", "known_error": "In our tests on 74 crystals, 83 quadrupole couplings of various elements lay typically 10% from the measured ones, and within 25% four times in five, though small ones can be far off."}, "notes": ["The gradients are for atoms at rest. Vzz is the tensor's principal value of largest size. A coupling is the size of eQVzz/h, for the isotope's tabulated quadrupole moment Q (Stone, IAEA, INDC(NDS)-0833, 2021). A site's number counts its element's sites in the structure's order. The gradients are calculated with harder PAW data than usual, which can change the gradients at elements other than Pt by about a tenth.", "Spin–orbit coupling is left out, which can move the gradients at and beside Pt. In our tests it moved some heavy elements' by next to nothing, and Bi's in Bi₂Se₃ by over half."], "caution": "Some of these results are doubtful; see the notes after them.", "values": {"sites": {"La": {"Vzz_1e21_V_per_m2": -2.4, "asymmetry": 0.71, "isotope": "139La", "quadrupole_coupling_size_MHz": 11.9, "highest_NQR_line_MHz": 2.42}, "Zn": {"Vzz_1e21_V_per_m2": 1.8, "asymmetry": 0.0, "isotope": "67Zn", "quadrupole_coupling_size_MHz": 5.31, "highest_NQR_line_MHz": 1.59}, "Ge1": {"Vzz_1e21_V_per_m2": -2.41, "asymmetry": 0.0, "isotope": "73Ge", "quadrupole_coupling_size_MHz": 11.4, "highest_NQR_line_MHz": 1.91}, "Ge2": {"Vzz_1e21_V_per_m2": -1.45, "asymmetry": 0.52, "isotope": "73Ge", "quadrupole_coupling_size_MHz": 6.86, "highest_NQR_line_MHz": 1.12}}}, "structure": {"cell": {"a": 4.372, "c": 10.139}, "sites": [["La", "2g", 0, 0.5, 0.254], ["Pt", "1a", 0, 0, 0], ["Pt", "1b", 0.5, 0.5, 0], ["Pt", "2g", 0, 0.5, 0.6271], ["Zn", "1c", 0.5, 0.5, 0.5], ["Ge", "1d", 0, 0, 0.5], ["Ge", "2g", 0, 0.5, 0.871]], "relaxed_in": "r²SCAN", "starting_structure": "a calculated one from the Alexandria database"}, "ground_state": {"method": "r²SCAN", "program": "our DFT code", "energy_above_hull_meV_per_atom": 0, "magnetic_order": "none"}, "notes_on_the_results": {"notes": ["At Pt1, a coarser mesh of k-points changes the gradient by 14%.", "At Pt2, a coarser mesh of k-points changes the gradient by 14%.", "By Löwdin's projections, Pt1's d orbitals hold 9.00 electrons, and dxy + dx²−y² − (dxz + dyz)/2 − dz² is −0.01, with z along the axis of Vzz; Pt2's d orbitals hold 9.00 electrons, and dxy + dx²−y² − (dxz + dyz)/2 − dz² is +0.01, with z along the axis of Vzz; Pt3's d orbitals hold 9.06 electrons, and dxy + dx²−y² − (dxz + dyz)/2 − dz² is −0.07, with z along the axis of Vzz. These counts move charge from anions to cations, so they compare only between sites with like neighbours, and to about 0.03 electron. A positive imbalance makes Vzz more positive, but uneven p orbitals, which aren't counted, often outweigh it.", "The gradient at Pt1, Pt2 and Pt3 is what is left of large parts that cancel. In our repeats of gradients over 0.3 × 10²¹ V/m² that passed our other checks, our DFT code's and VASP's sizes differed by over a quarter at 3 of 36 sites of Pd and 12 of 55 of Pt.", "At La, Zn, Ge1 and Ge2, a coarser mesh of k-points may change the gradient by up to a quarter, or by 0.04 × 10²¹ V/m² where it is small."]}, "run_times": {"this_property": ["Our DFT code, r²SCAN single point with electric field gradients (10 atoms, 2,028 k-points, 800 eV cutoff): 92 s on 16 vCPUs (AMD EPYC).", "Our DFT code, r²SCAN single point with electric field gradients (10 atoms, 968 k-points, 800 eV cutoff): 3.3 min on 4 vCPUs (AMD EPYC).", "Our DFT code, r²SCAN single point (10 atoms, 486 k-points): 44 s on 4 vCPUs (AMD EPYC).", "Together these used 41 vCPU-minutes."]}}